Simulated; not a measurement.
{"formula": "Ba3In2P4", "space_group": "Pnnm", "property": "spin–orbit splittings at the band edges", "method": {"name": "r²SCAN with spin–orbit coupling", "program": "dft", "known_error": "In our tests on 11 semiconductors with no atom heavier than tellurium, r²SCAN's split-off energies were typically 5% under the measured ones (in Carrier and Wei, arXiv:cond-mat/0403409), while its gaps are usually too narrow, and its spin splittings have had only one test against measurement (Sakano et al., arXiv:1205.3005)."}, "notes": ["The bands, and so the gap, were made self-consistent with spin–orbit coupling, with no atom moved.", "The crystal has an inversion, which with time reversal keeps every level twofold, so no band's spins are split."], "caution": "The crystal's structure or ground state is in some doubt; see the notes after the results.", "values": {"r²SCAN_gap_without_the_coupling_eV": 0.83, "r²SCAN_gap_with_the_coupling_eV": 0.82, "valence_top_at": "Γ", "conduction_bottom_at": "Γ", "valence_spin_splitting_meV": 0, "valence_spin_splitting_coefficient_α_eV_Å": 0, "conduction_spin_splitting_meV": 0, "conduction_spin_splitting_coefficient_α_eV_Å": 0}, "structure": {"cell": {"a": 7.395, "b": 16.759, "c": 4.386}, "sites": [["Ba", "2a", 0, 0, 0], ["Ba", "4g", 0.3101, 0.2028, 0], ["In", "4g", 0.1268, 0.4179, 0], ["P", "4g", 0.2221, 0.5664, 0], ["P", "4g", 0.2604, 0.8399, 0]], "relaxed_in": "r²SCAN+rVV10", "starting_structure": "a guess, made by putting other elements into another crystal's structure, and relaxing or resizing it with learned potentials"}, "ground_state": {"method": "r²SCAN+rVV10", "program": "dft", "energy_above_hull_meV_per_atom": 11, "magnetic_order": "none"}, "notes_on_the_results": {"notes": ["Without the coupling, neither edge is a threefold level that lies clear of the other bands, so no split-off energy is given.", "The remaining notes are on the crystal's structure and ground state.", "The crystal lies 11 meV per atom above another structure of this formula, one from the Materials Project in space group C2/c.", "At its size, the gap in r²SCAN+rVV10 is typically 20 to 40% too narrow, by our tests, and can be under half the real one."]}, "run_times": {"this_property": ["r²SCAN single point, 2 runs (18 atoms): 11 s (16 k-points) and 22 s (80 k-points) on 4 vCPUs (AMD EPYC).", "r²SCAN single point with band energies, 2 runs (18 atoms, 48 k-points): 11 s (bands at 15 k-points) and 22 s (bands at 76 k-points) on 16 vCPUs (AMD EPYC).", "r²SCAN+SOC single point with band energies (18 atoms, 30 k-points, with a search for the band edges over many further k-points): 27 s on 16 vCPUs (AMD EPYC).", "Together these used 18 vCPU-minutes."]}}